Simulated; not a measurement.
{"formula": "Ag2HgF4", "space_group": "Imma", "property": "effective masses", "method": {"name": "r²SCAN without spin–orbit coupling or phonons, as the bare bands' conductivity masses, averaged over each edge's carriers at 300 K", "program": "The DFT code and BoltzTraP2 26.3.1"}, "notes": ["A carrier's mass is the harmonic mean over directions.", "The distance to the next band is the least at one k-point, among the states within 0.1 eV of the edge.", "Spin–orbit coupling on its heavy atoms can change the masses markedly.", "Coordinates of k are in the reciprocal axes of the conventional cell.", "The remaining notes are on the crystal's structure and ground state.", "r²SCAN puts Cu's and Ag's filled d levels too high, so such a compound's gap is typically 1 to 2 eV too narrow, and can close."], "caution": "Some of these results are doubtful; see the notes after them.", "values": {"electron_mass_mₑ": 0.45, "electron_masses_by_direction_mₑ": {"along c": 0.39, "along b": 0.46, "along a": 0.51}, "electron_density_of_states_mass_mₑ": 0.44, "effective_density_of_conduction_states_at_300_K_per_cm3": 7.4e+18, "conduction_bottom_at": "Γ", "distance_to_the_next_conduction_band_eV": 3.43, "hole_mass_mₑ": 5.6, "hole_masses_by_direction_mₑ": {"along a": 3.9, "along c": 4.2, "along b": 22}, "hole_density_of_states_mass_mₑ": 9.3, "effective_density_of_valence_states_at_300_K_per_cm3": 7.1e+20, "valence_top_at": "near k = (0, 0, 0.33)", "distance_to_the_next_valence_band_eV": 0.07}, "structure": {"cell": {"a": 6.017, "b": 7.235, "c": 10.685}, "sites": [["Ag", "4c", 0.25, 0.25, 0.25], ["Ag", "4e", 0, 0.25, 0.6454], ["Hg", "4a", 0, 0, 0], ["F", "8h", 0, -0.0166, 0.2066], ["F", "8i", 0.2508, 0.25, 0.0244]], "relaxed_in": "r²SCAN", "starting_structure": "a calculated one from the Alexandria database"}, "ground_state": {"method": "r²SCAN", "program": "dft", "energy_above_hull_meV_per_atom": 68, "magnetic_order": "none"}, "notes_on_the_results": {"notes": ["The gap of these bands, 0.39 eV, is well under HSE06's with spin–orbit coupling, 1.76, so their edges may be other states than the real ones, or have other shapes."], "on_the_method": {"known_error": "We have no test on bands as narrow as its holes', whose masses depend strongly on the functional, and whose real carriers often hop as small polarons."}}, "run_times": {"this_property": ["r²SCAN single point with band energies, 5 runs (14 atoms, 5×5×5 k-mesh): from 8 s (bands at 77 k-points) to 26 s (bands at 263 k-points) on 16 vCPUs, summing to 70 s.", "r²SCAN single point with band energies, 2 runs (14 atoms, 5×5×5 k-mesh): 35 s (bands at 1 k-point) and 41 s (bands at 9 k-points) on 4 vCPUs (Intel Xeon).", "BoltzTraP2, band interpolation and Boltzmann transport (14 atoms, 7 bands, 365 irreducible k-points): 17 s on 4 vCPUs (AMD EPYC).", "Together these used 25 vCPU-minutes."]}}